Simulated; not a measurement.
{"material": "Pm-3n Cr₃Si(100) on P6/mmm YB₂(10-11)", "family": "joints between two conductors", "design": {"substrate": "YB2", "film": "Cr3Si", "fit": 1}, "method": "One abrupt interface between two stoichiometric slabs in vacuum, at 0 K, with the film strained to the substrate. Indices are on the axes of each space group's standard setting. Each crystal was relaxed beforehand in r²SCAN+rVV10 in VASP. The learned potential PET-MAD ranked its faces and endings, and with D3 chose the arrangement, and but for magnetic metals and some other magnets set the film's thinning and inner displacements and each slab's far face, which DFT holds as they are. r²SCAN+rVV10 in our DFT code (PAW, 480 eV, dipole correction) relaxed up to 6 Å on each side of the interface, and the same atoms of each slab alone, for up to three pairs of endings. The values are those of the pair with the highest work of separation less the cost of its two cuts, which is the potential's less what the bare slabs gain in DFT.", "check_against_measurements": {"summary": "The works were compared with published values for 30 pairs. The 6 pairs of solid elements, whose values rest on estimated surface energies, were 0.27 J/m² off (root mean square), but the 24 of a metal on a carbide, nitride or boride, mostly measured as liquid drops and then raised by 28% (the median by which the solid metals' calculated surface energies exceed their liquids' measured surface tensions), were 1.3 J/m² too high on average, and their differences hardly beat predicting none (1.15 against 1.26 J/m²). The work functions of 41 faces, nearly all of elements, were 0.31 eV off, and 0.11 eV too low on average. Works between other compounds, and the distance, are unchecked. About a fifth of the library was added after this comparison: most of its magnets, ordered alloys and semimetals, every crystal of over 24 atoms, and those with Pr, Nd or a noble gas.", "properties": {"work of separation": {"bar": "missed, with an error in a change of 1.18 J/m², against a bar of 0.45 and 1.44 for predicting no change", "least_change_taken_as_resolved": "1.45 J/m²"}, "contact potential": {"bar": "missed, with an error in a change of 0.41 eV, against a bar of 0.30 and 0.82 for predicting no change", "least_change_taken_as_resolved": "0.45 eV"}}}, "warnings": ["Nothing tests how far the two crystals would react in time, or whether this interface could be grown. Other faces, endings or oxygen contents can give very different values."], "caution": "Some of these results are doubtful; see the notes after them.", "substrate": {"formula": "YB2", "space_group": "P6/mmm", "lattice_lengths_A": [3.296, 3.296, 3.86], "face": "(10-11)", "cells_in_the_ending": 1, "outer_planes_before_relaxing": "B, Y at 0.4 Å, B at 0.8 Å, B at 2.3 Å", "on_the_relaxed_bare_face": "each element's outermost atom lies at a depth of 0.0 Å for Y and 0.0 Å for B", "bare_work_function_eV": 3.3}, "film": {"formula": "Cr3Si", "space_group": "Pm-3n", "lattice_lengths_A": [4.466, 4.466, 4.466], "face": "(100)", "cells_in_the_ending": 1, "outer_planes_before_relaxing": "Cr, Cr₂Si at 1.1 Å, Cr at 2.2 Å", "on_the_relaxed_bare_face": "each element's outermost atom lies at a depth of 0.0 Å for Cr and 0.8 Å for Si", "note": "The lattice lengths are the unstrained crystal's, and the bare levels the strained film's.", "bare_work_function_eV": 4.17}, "fit": "3 cells of Cr₃Si(100) on 4 of YB₂(10-11), with [011] along [1-210], in 63.3 Å² and 144 atoms; the film is strained by +4.4% and +1.4% in the plane and −1.3% along its normal", "values": {"work_of_separation_J_per_m2": 3.37, "shortest_distance_across_A": 1.93, "contact_potential_eV": 0.87}, "standard_errors": {}, "definitions": {"work_of_separation_J_per_m2": "The energy to part the interface into two relaxed slabs, with the film still strained.", "shortest_distance_across_A": "The shortest distance between an atom of the substrate and one of the film.", "contact_potential_eV": "The film's work function less the substrate's, on the bare faces that join."}, "search": ["the learned potential PET-MAD, with D3's dispersion, relaxed 32 placings of 2 pairs of endings, and has a work of separation of 3.87 J/m² for this one", "YB₂ ends, before relaxing and in one cell of its face, in B, Y at 0.4 Å, B at 0.8 Å, B at 2.3 Å", "Cr₃Si ends, before relaxing and in one cell of its face, in Cr, Cr₂Si at 1.1 Å, Cr at 2.2 Å"], "other_endings": ["in the same DFT with Cr₃Si ending in Cr₂Si, Cr at 1.1 Å, Cr₂Si at 2.2 Å, which ranks 0.33 J/m² behind: contact potential +1.21 eV and work of separation 3.14 J/m², with a bare work function of 4.51 eV for Cr₃Si and Si–B nearest across (its joined cell's furthest atom, of Cr, moved 0.26 Å)"], "bonding": "shortest distance across 1.93 Å (Cr–B, the film's atom first); contacts within 1.17 times their covalent radii and 0.7 Å of both atoms' shortest: Cr–B 17.4 per nm² at 1.93–2.37 Å, Si–B 3.2 per nm² at 2.15–2.20 Å, Cr–Y 9.5 per nm² at 2.67–3.27 Å, Si–Y 1.6 per nm² at 2.84 Å", "structure": {"cell_A": [[6.592, 0.0, 0.0], [-3.296, 9.601, 0.0], [0.0, 0.0, 38.4]], "symbols": "B Y B B Y B B Y B B Y B B Y B B Y B B Y B B Y B B Y B B Y B B Y B B Y B B Y B B Y B B Y B B Y B B Y B B Y B B Y B B Y B B Y B B Y B B Y B B Y B Cr Cr Si Cr Cr Cr Si Cr Cr Cr Si Cr Cr Cr Si Cr Cr Cr Si Cr Cr Cr Si Cr Cr Cr Si Cr Cr Cr Si Cr Cr Cr Si Cr Cr Cr Si Cr Cr Cr Si Cr Cr Cr Si Cr Cr Cr Si Cr Cr Cr Si Cr Cr Cr Si Cr Cr Cr Si Cr Cr Cr Si Cr Cr Cr Si Cr", "substrate_atoms": 72, "positions_from_the_learned_potential_A": [[0.0, 3.17, 6.57], [1.65, 1.04, 6.53], [1.65, 3.72, 7.04], [0.0, 0.15, 8.58], [-0.0, 2.79, 9.02], [1.65, 0.69, 9.3], [1.65, 1.82, 10.89], [1.65, 4.51, 11.26], [0.0, 2.39, 11.64], [-0.0, 3.52, 13.17], [1.65, 1.41, 13.55], [1.62, 4.11, 13.93], [0.02, 0.39, 15.45], [0.02, 3.08, 15.91], [1.68, 0.98, 16.26], [1.86, 2.19, 17.7], [0.03, 0.05, 18.33], [0.71, 2.64, 18.96], [-1.65, 7.97, 6.57], [0.0, 5.84, 6.53], [0.0, 8.52, 7.04], [-1.65, 4.96, 8.58], [-1.65, 7.6, 9.02], [-0.0, 5.49, 9.3], [0.0, 6.62, 10.89], [0.0, 9.31, 11.26], [-1.65, 7.19, 11.64], [-1.65, 8.32, 13.17], [0.0, 6.21, 13.55], [-0.01, 8.87, 13.94], [-1.65, 5.25, 15.47], [-1.67, 7.93, 15.89], [-0.03, 5.8, 16.23], [-0.06, 6.9, 17.76], [4.88, 4.85, 18.16], [-1.71, 7.5, 18.58], [3.3, 3.17, 6.57], [4.94, 1.04, 6.53], [4.94, 3.72, 7.04], [3.3, 0.15, 8.58], [3.3, 2.79, 9.02], [4.94, 0.69, 9.3], [4.94, 1.82, 10.89], [4.94, 4.51, 11.26], [3.3, 2.39, 11.64], [3.3, 3.52, 13.17], [4.94, 1.41, 13.55], [4.96, 4.11, 13.93], [3.3, 0.37, 15.43], [3.29, 3.14, 15.72], [4.98, 0.89, 16.08], [4.85, 1.9, 17.38], [3.29, 0.01, 18.25], [3.54, 2.56, 18.1], [1.65, 7.97, 6.57], [3.3, 5.84, 6.53], [3.3, 8.52, 7.04], [1.65, 4.96, 8.58], [1.65, 7.6, 9.02], [3.29, 5.49, 9.3], [3.3, 6.62, 10.89], [3.3, 9.31, 11.26], [1.65, 7.19, 11.64], [1.65, 8.32, 13.17], [3.3, 6.21, 13.55], [3.31, 8.88, 13.94], [1.64, 5.26, 15.46], [1.64, 7.91, 15.9], [3.29, 5.79, 16.23], [3.26, 7.01, 17.91], [1.66, 4.9, 18.09], [1.61, 7.35, 18.74], [0.06, 8.97, 31.65], [1.92, 7.21, 31.64], [-2.31, 8.1, 31.87], [-0.66, 6.5, 30.87], [-1.5, 8.88, 29.62], [3.48, 0.91, 29.62], [0.99, 8.1, 29.6], [-0.66, 6.49, 28.6], [0.15, 8.9, 27.44], [1.83, 7.29, 27.44], [-2.3, 8.1, 27.43], [-0.66, 6.49, 26.35], [-1.47, 8.9, 25.25], [3.45, 0.89, 25.25], [0.99, 8.09, 25.25], [-0.65, 6.51, 24.17], [0.15, 8.86, 23.02], [1.82, 7.29, 22.98], [-2.33, 8.08, 22.96], [-0.59, 6.52, 21.93], [-1.37, 8.81, 20.83], [3.37, 0.9, 21.05], [1.16, 8.22, 20.69], [-0.28, 6.55, 19.83], [3.36, 5.77, 31.65], [-1.38, 4.01, 31.64], [0.99, 4.89, 31.87], [2.64, 3.3, 30.87], [1.8, 5.68, 29.62], [3.48, 7.31, 29.62], [4.29, 4.9, 29.6], [2.64, 3.29, 28.6], [3.45, 5.7, 27.44], [5.12, 4.09, 27.44], [0.99, 4.89, 27.43], [2.64, 3.29, 26.35], [1.82, 5.7, 25.25], [3.45, 7.29, 25.25], [4.29, 4.89, 25.25], [2.62, 3.31, 24.19], [3.46, 5.71, 23.06], [5.12, 4.12, 23.11], [0.98, 4.9, 23.04], [2.58, 3.29, 21.99], [1.82, 5.72, 20.85], [3.58, 7.16, 20.45], [4.28, 4.9, 20.92], [2.69, 2.92, 19.83], [0.06, 2.57, 31.65], [1.92, 0.81, 31.64], [4.28, 1.69, 31.87], [5.94, 0.1, 30.87], [5.1, 2.48, 29.62], [0.18, 4.11, 29.62], [0.99, 1.7, 29.6], [5.93, 0.09, 28.6], [0.15, 2.5, 27.44], [1.83, 0.88, 27.44], [4.29, 1.69, 27.43], [5.93, 0.09, 26.35], [5.12, 2.5, 25.25], [0.16, 4.09, 25.25], [0.99, 1.69, 25.25], [5.95, 0.07, 24.07], [0.18, 2.49, 23.07], [1.81, 0.87, 23.06], [4.26, 1.65, 23.16], [5.91, 0.13, 21.82], [5.03, 2.64, 21.22], [0.2, 4.05, 20.77], [0.91, 1.61, 20.81], [5.26, 2.17, 19.33]], "relaxed_positions_A": [[0.0, 3.17, 6.57], [1.65, 1.04, 6.53], [1.65, 3.72, 7.04], [0.0, 0.15, 8.58], [-0.0, 2.79, 9.02], [1.65, 0.69, 9.3], [1.65, 1.82, 10.89], [1.65, 4.51, 11.26], [0.0, 2.39, 11.64], [0.0, 3.52, 13.17], [1.65, 1.41, 13.55], [1.62, 4.09, 13.93], [0.02, 0.39, 15.44], [0.02, 3.06, 15.92], [1.68, 0.97, 16.24], [1.85, 2.16, 17.72], [0.03, 0.03, 18.33], [0.67, 2.64, 18.96], [-1.65, 7.97, 6.57], [0.0, 5.84, 6.53], [0.0, 8.52, 7.04], [-1.65, 4.96, 8.58], [-1.65, 7.6, 9.02], [-0.0, 5.49, 9.3], [0.0, 6.62, 10.89], [0.0, 9.31, 11.26], [-1.65, 7.19, 11.64], [-1.65, 8.32, 13.17], [0.0, 6.21, 13.55], [-0.01, 8.87, 13.93], [-1.65, 5.22, 15.47], [-1.67, 7.92, 15.88], [-0.05, 5.76, 16.22], [-0.08, 6.87, 17.73], [4.89, 4.82, 18.17], [-1.74, 7.47, 18.56], [3.3, 3.17, 6.57], [4.94, 1.04, 6.53], [4.94, 3.72, 7.04], [3.3, 0.15, 8.58], [3.3, 2.79, 9.02], [4.94, 0.69, 9.3], [4.94, 1.82, 10.89], [4.94, 4.51, 11.26], [3.3, 2.39, 11.64], [3.3, 3.52, 13.17], [4.94, 1.41, 13.55], [4.96, 4.1, 13.93], [3.3, 0.38, 15.43], [3.28, 3.14, 15.74], [4.99, 0.88, 16.1], [4.83, 1.9, 17.38], [3.29, -0.04, 18.23], [3.53, 2.53, 18.13], [1.65, 7.97, 6.57], [3.3, 5.84, 6.53], [3.3, 8.52, 7.04], [1.65, 4.96, 8.58], [1.65, 7.6, 9.02], [3.29, 5.49, 9.3], [3.3, 6.62, 10.89], [3.3, 9.31, 11.26], [1.65, 7.19, 11.64], [1.65, 8.32, 13.17], [3.3, 6.21, 13.55], [3.31, 8.88, 13.93], [1.62, 5.22, 15.46], [1.64, 7.88, 15.9], [3.29, 5.79, 16.23], [3.26, 6.97, 17.83], [1.63, 4.91, 18.09], [1.62, 7.38, 18.66], [0.09, 9.0, 31.67], [1.95, 7.24, 31.66], [-2.28, 8.12, 31.89], [-0.63, 6.52, 30.89], [-1.47, 8.91, 29.64], [3.5, 0.93, 29.64], [1.02, 8.12, 29.62], [-0.63, 6.52, 28.62], [0.18, 8.93, 27.46], [1.85, 7.31, 27.46], [-2.28, 8.12, 27.45], [-0.63, 6.52, 26.37], [-1.45, 8.92, 25.27], [3.48, 0.92, 25.27], [1.02, 8.12, 25.27], [-0.63, 6.54, 24.18], [0.18, 8.88, 23.05], [1.84, 7.32, 22.99], [-2.32, 8.12, 22.97], [-0.55, 6.57, 21.96], [-1.33, 8.8, 20.83], [3.4, 0.91, 21.03], [1.19, 8.24, 20.64], [-0.26, 6.54, 19.83], [3.38, 5.8, 31.67], [-1.35, 4.04, 31.66], [1.01, 4.92, 31.89], [2.67, 3.32, 30.89], [1.83, 5.71, 29.64], [3.5, 7.33, 29.64], [4.31, 4.92, 29.62], [2.66, 3.32, 28.62], [3.47, 5.73, 27.46], [5.15, 4.11, 27.46], [1.02, 4.92, 27.45], [2.66, 3.32, 26.37], [1.85, 5.72, 25.27], [3.48, 7.32, 25.27], [4.31, 4.92, 25.27], [2.65, 3.33, 24.19], [3.47, 5.74, 23.08], [5.16, 4.15, 23.12], [1.0, 4.91, 23.05], [2.63, 3.3, 21.99], [1.88, 5.72, 20.87], [3.62, 7.19, 20.48], [4.34, 4.97, 20.95], [2.62, 2.92, 19.79], [0.09, 2.6, 31.67], [1.95, 0.84, 31.66], [4.31, 1.72, 31.89], [5.96, 0.12, 30.89], [5.12, 2.51, 29.64], [0.21, 4.13, 29.64], [1.02, 1.72, 29.62], [5.96, 0.12, 28.62], [0.18, 2.53, 27.46], [1.85, 0.91, 27.46], [4.31, 1.72, 27.45], [5.96, 0.12, 26.37], [5.14, 2.52, 25.27], [0.18, 4.12, 25.27], [1.02, 1.72, 25.27], [5.99, 0.09, 24.11], [0.21, 2.51, 23.06], [1.85, 0.9, 23.07], [4.31, 1.66, 23.17], [5.91, 0.13, 21.79], [5.04, 2.67, 21.2], [0.23, 4.1, 20.75], [0.92, 1.6, 20.82], [5.28, 2.08, 19.37]], "largest_force_eV_per_A": 0.049}, "notes_on_the_results": {"warnings": ["The joined cell has rearranged, moving an atom of Cr in Cr₃Si by 2.1 Å, and another search could end elsewhere.", "The crystals have begun to react or mix, and the values include that. These atoms have lost at least half of their shortest bonds to their own crystal, and are bonded to the other: 1 B of YB₂ (from B to Cr)."]}, "run_times": ["structure search with the learned potential PET-MAD and D3 (144 atoms): 337 s on 16 vCPUs (AMD EPYC).", "r²SCAN+rVV10 relaxation of a slab in our DFT code, 5 runs (72 to 144 atoms): 64 to 484 s each on 16 vCPUs (Intel Xeon).", "r²SCAN+rVV10 single point of a slab in our DFT code, 5 runs (72 to 144 atoms): 61 to 594 s each on 16 vCPUs (Intel Xeon)."]}